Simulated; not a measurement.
{"formula": "RbAlP2Se7", "space_group": "C2", "property": "relaxed structure and formation energy", "method": {"name": "r²SCAN+rVV10", "program": "dft"}, "notes": ["A learned potential took the relaxation's first steps, and DFT finished it. No distortion of lower symmetry was looked for, except any that an order of spins or orbitals brings, so the crystal may be unstable against one.", "The hull is built from a list of measured and predicted phases of these elements, in the same method. Most of those were relaxed by a learned potential and then loosely by DFT, which in a few left the potential's cell as it was.", "A label such as Se1 counts that element's sites, in the structure's order.", "The formation energy is relative to bcc Rb, fcc Al, black P (measured enthalpies usually start from red P or else from white P, which lies higher) and trigonal Se.", "Our list of phases has no other structure of this formula, so none was compared.", "The gap in r²SCAN+rVV10 is typically 20 to 30% too narrow, by our tests."], "structure": {"cell": {"a": 9.072, "b": 10.145, "c": 6.696, "beta": 97.78}, "sites": [["Rb", "2a", 0, 0, 0], ["Al", "2b", 0, 0.5873, 0.5], ["P", "4c", 0.2022, 0.2397, 0.5765], ["Se", "2b", 0, 0.1032, 0.5], ["Se", "4c", 0.1454, 0.417, 0.7337], ["Se", "4c", 0.1573, 0.6106, 0.2154], ["Se", "4c", 0.1797, 0.7594, 0.6855]], "relaxed_in": "r²SCAN+rVV10", "before_relaxation": {"source": "a calculated one from the Open Quantum Materials Database", "space_group": "C2", "cell": {"a": 9.187, "b": 10.334, "c": 6.968, "beta": 97.05}, "sites": [["Rb", "2a", 0, 0, 0], ["Al", "2b", 0, 0.5936, 0.5], ["P", "4c", 0.2025, 0.2458, 0.5746], ["Se", "2b", 0, 0.1113, 0.5], ["Se", "4c", 0.1473, 0.4254, 0.7226], ["Se", "4c", 0.1596, 0.6173, 0.2229], ["Se", "4c", 0.175, 0.7617, 0.6789]]}}, "values": {"formation_energy_eV_per_atom": -0.548, "energy_above_hull_meV_per_atom": 2, "cohesive_energy_eV_per_atom": 3.33, "band_gap_eV": 1.84, "gap_is_direct": true, "least_direct_gap_eV": 1.84, "density_g_per_cm3": 3.96, "volume_Å3_per_atom": 27.75, "magnetic_order": "none", "dimensions_of_bonding": 3, "is_polar": true, "nearest_neighbours_Å": {"P–Se": 2.18, "Al–Se": 2.54, "Rb–Se": 3.51}, "neighbours": {"Rb": "12 Se (8 at 3.51 to 3.77 and 4 at 4.26 to 4.38 Å) [2 more Se at 4.84 Å]", "Al": "6 Se (2 at 2.54, 2 at 2.57 and 2 at 2.59 Å) [AlSe₆ octahedron, angles 84 to 103°]", "P": "4 Se (2 at 2.18, 1 at 2.19 and 1 at 2.30 Å)", "Se1": "2 P at 2.30 Å (106° apart) and 2 Rb at 3.51 Å", "Se2 and Se3": "1 P at 2.18 to 2.19 Å, 1 Al at 2.54 to 2.57 Å (P–Se–Al 85 to 113°) and 1 Rb at 3.56 to 3.77 Å", "Se4": "1 P at 2.18 Å, 1 Al at 2.59 Å (P–Se–Al 84°) and 2 Rb at 3.74 and 4.26 Å"}, "shortest_distances_of_other_pairs_Å": {"Rb–P": 4.33}, "lowest_mixture_of_other_formulas": [{"formula": "AlPSe4", "space_group": "P-42c", "share_of_atoms": 0.545, "formation_energy_eV_per_atom": -0.471, "structure_is_by_analogy": true}, {"formula": "RbPSe3", "space_group": "P3_121", "share_of_atoms": 0.455, "formation_energy_eV_per_atom": -0.645, "structure_is_from": "the Materials Project"}], "energy_above_that_mixture_meV_per_atom": 2}, "notes_on_the_results": {"notes": ["Through its 6 Se, Al shares edges with 2 P, and corners with 2 P. Through its 4 Se, P shares an edge with 1 Al, and corners with 1 Al and 1 P (P–Se–P 106°). That count leaves out Rb.", "No moments survive from a start with parallel spins.", "The band gap is direct, at Γ."], "on_the_method": {"known_error": "On compounds with a large volume per atom in our tests, it missed measured formation enthalpies by 0.06 eV per atom and volumes by 1.7% on average. Its competing phases and elements may have used any of our builds. Put on one zero, their energies agreed within 0.13 meV per atom in nine of ten, but about one magnetic run in fifty ended in another state."}}, "run_times": {"relaxation_and_ground_state": ["The learned potential PET-MAD, first guess at the structure, which DFT may not use (11 atoms): 11 s on 4 vCPUs (AMD EPYC).", "r²SCAN+rVV10 single point (11 atoms, 36 k-points, spin-polarised): 17 s on 4 vCPUs (AMD EPYC).", "r²SCAN+rVV10 single point (11 atoms, 128 k-points): 7 s on 16 vCPUs (AMD EPYC).", "r²SCAN+rVV10 relaxation (11 atoms, 36 k-points, 7 steps): 14 s on 16 vCPUs (AMD EPYC).", "r²SCAN+rVV10 single point with band energies (11 atoms, 36 k-points, bands at 75 k-points): 23 s on 16 vCPUs (Intel Xeon).", "r²SCAN+rVV10 single point with band energies, 2 runs (11 atoms, 36 k-points): 10 s (bands at 10 k-points) and 12 s (bands at 15 k-points) on 4 vCPUs (AMD EPYC).", "Together these used 15 vCPU-minutes."]}}